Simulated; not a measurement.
{"formula": "Mn4RhS8", "space_group": "C2/m", "property": "magnetic moments under pressure", "method": {"name": "r²SCAN, from cells of slightly less and more volume with the shape and atoms relaxed, at 0 K", "program": "dft", "known_error": "In our tests of r²SCAN on three strongly magnetic metals, the net moment's fall with pressure was within 12% of the measured one in two of them, but three times too small in YFe₂, and in 29 crystals whose d ln m/d ln V was 1 or more, another meta-GGA found no magnetic order in half, and typically differed by a factor of two in the rest."}, "notes": ["The remaining notes are on the crystal's structure and ground state.", "r²SCAN can give a metal moments that are too large, or that the real one lacks, and can choose the wrong order."], "caution": "The crystal's structure or ground state is in some doubt; see the notes after the results.", "structure": {"cell": {"a": 11.089, "b": 6.833, "c": 7.898, "beta": 130.35}, "sites": [["Mn", "4g", 0, 0.2768, 0], ["Mn", "4i", 0.2747, 0, 0.5166], ["Rh", "2c", 0, 0, 0.5], ["S", "4i", 0.004, 0, 0.8081], ["S", "4i", 0.4604, 0, 0.1851], ["S", "8j", 0.2085, 0.2357, 0.666]], "relaxed_in": "r²SCAN", "starting_structure": "a calculated one from the Alexandria database"}, "values": {"log_moment_slope_with_log_volume": 0.51, "hydrostatic_bulk_modulus_GPa": 56.4}, "ground_state": {"method": "r²SCAN", "program": "dft", "energy_above_hull_meV_per_atom": 44, "magnetic_order": "antiferromagnetic"}, "notes_on_the_results": {"notes": ["With 2% less and more volume (steps of 0.02 in ln V), and the shape and atoms relaxed, in the same magnetic order, the pressure changes by +1.17 and −1.08 GPa, which is a bulk modulus of 56.4 GPa. Each 1% of volume changes a by 0.36%, b by 0.20% and c by 0.26%, and the angles too.", "The integral of the spin density's size, which is 1.23 μB per atom, changes by −1.05% when squeezed and by +0.98% when stretched, so d ln m/d ln V is 0.51.", "The remaining notes are on the crystal's structure and ground state.", "In its magnetic order, a distortion strains the crystal by up to 0.3% and shifts atoms by up to 0.03 Å, which is averaged out in the structure that is given.", "The ground state's bands, in r²SCAN, touch or overlap only slightly, and that functional can close a real gap."]}, "run_times": {"this_property": ["r²SCAN relaxation in a fixed cell, 9 runs (26 atoms, 216 k-points, spin-polarised): from 98 s (2 steps) to 3.5 min (5 steps) on 16 vCPUs (AMD EPYC), summing to 25 min."]}}